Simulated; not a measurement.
{"formula": "Pd2Pt3Ga2", "space_group": "C2/m", "property": "relaxed structure and formation energy", "method": {"name": "r²SCAN", "program": "our DFT code", "known_error": "On alloys and other crystals with few anions or none in our tests, it missed measured formation enthalpies by 0.05 eV per atom and volumes by 1.5% on average. Its competing phases and elements may have used any of our builds. Put on one zero, their energies agreed within 0.13 meV per atom in nine of ten, but about one magnetic run in fifty ended in another state."}, "notes": ["A learned potential took the relaxation's first steps, and DFT finished it. No distortion of lower symmetry was looked for, except any that an order of spins or orbitals brings, so the crystal may be unstable against one.", "The values with spin–orbit coupling rest on a further run, with no atom moved. All the others leave it out. In our tests on six compounds, our DFT code and VASP differed by 0.01 eV per atom on average in the coupling's effect on the formation energy.", "The hull is built from a list of measured and predicted phases of these elements, in the same method. Most of those were relaxed by a learned potential and then loosely by DFT, which in a few left the potential's cell as it was.", "In our tests the cohesive energies of 22 transition metals missed by 0.4 eV per atom on average, and a compound carries its elements' errors in proportion.", "The states at the Fermi level are averaged over about 0.1 eV.", "A label such as Pt1 counts that element's sites, in the structure's order.", "The formation energy is relative to fcc Pd (ferromagnetic in r²SCAN, unlike the real metal; the moments lower that metal by about 10 meV per Pd atom), fcc Pt and α-Ga.", "Our list of phases has no other structure of this formula, so none was compared."], "structure": {"cell": {"a": 8.605, "b": 3.891, "c": 6.668, "beta": 107.46}, "sites": [["Pd", "4i", 0.3764, 0, 0.2253], ["Pt", "2a", 0, 0, 0], ["Pt", "4i", 0.1262, 0, 0.4305], ["Ga", "4i", 0.321, 0, 0.8042]], "relaxed_in": "r²SCAN", "before_relaxation": {"source": "a calculated one from the Alexandria database", "space_group": "C2/m", "cell": {"a": 8.723, "b": 3.924, "c": 6.602, "beta": 105.82}, "sites": [["Pd", "4i", 0.3883, 0, 0.2396], ["Pt", "2a", 0, 0, 0], ["Pt", "4i", 0.1294, 0, 0.4321], ["Ga", "4i", 0.3138, 0, 0.8148]]}}, "values": {"formation_energy_eV_per_atom": -0.474, "energy_above_hull_meV_per_atom": 80, "cohesive_energy_eV_per_atom": 4.89, "band_gap_eV": 0.0, "states_at_fermi_level_per_eV_per_atom": 0.45, "unenhanced_sommerfeld_coefficient_mJ_per_K2_per_mol_of_atoms": 1.06, "density_g_per_cm3": 14.62, "volume_Å3_per_atom": 15.21, "magnetic_order": "none", "formation_energy_with_spin_orbit_eV_per_atom": -0.451, "band_gap_with_spin_orbit_eV": 0.0, "states_at_fermi_level_with_spin_orbit_per_eV_per_atom": 0.47, "dimensions_of_bonding": 3, "is_polar": false, "nearest_neighbours_Å": {"Pd–Ga": 2.55, "Pt–Ga": 2.55}, "neighbours": {"Pd": "4 Ga (2 at 2.55, 1 at 2.67 and 1 at 2.70 Å) and 8 Pt at 2.85 to 3.14 Å", "Pt1": "4 Ga at 2.58 Å, 2 Pt at 2.75 Å and 6 Pd (4 at 2.85 and 2 at 3.14 Å)", "Pt2": "3 Ga (1 at 2.55 and 2 at 2.62 Å), 4 Pt (1 at 2.60, 1 at 2.75 and 2 at 2.83 Å) and 5 Pd (1 at 2.88, 2 at 2.92 and 2 at 3.01 Å) [distorted cuboctahedron]", "Ga": "4 Pd (2 at 2.55, 1 at 2.67 and 1 at 2.70 Å) and 5 Pt (1 at 2.55, 2 at 2.58 and 2 at 2.62 Å)"}, "shortest_distances_of_other_pairs_Å": {"Ga–Ga": 3.39, "Pd–Pd": 3.64}, "lowest_mixture_of_other_formulas": [{"formula": "Pt3Ga", "space_group": "P4/mbm", "share_of_atoms": 0.416, "formation_energy_eV_per_atom": -0.48, "structure_is_from": "the Materials Project"}, {"formula": "PdPtGa", "space_group": "Pnma", "share_of_atoms": 0.351, "formation_energy_eV_per_atom": -0.641, "structure_is_from": "Alexandria"}, {"formula": "Pd13Ga5", "space_group": "C2/m", "share_of_atoms": 0.234, "formation_energy_eV_per_atom": -0.558, "structure_is_from": "the Materials Project"}], "energy_above_that_mixture_meV_per_atom": 80}, "notes_on_the_results": {"notes": ["No lower state came from starting with parallel spins."]}, "run_times": {"relaxation_and_ground_state": ["The learned potential PET-MAD, first guess at the structure, which DFT may not use (7 atoms): 15 s on 4 vCPUs (AMD EPYC).", "Our DFT code, r²SCAN single point, 5 runs (7 atoms): from 13 s (100 k-points, spin-polarised) to 34 s (810 k-points) on 4 vCPUs (Intel Xeon), summing to 1.8 min.", "Our DFT code, r²SCAN relaxation, 2 runs (7 atoms): 17 s (810 k-points, 7 steps) and 20 s (400 k-points, 10 steps) on 16 vCPUs (AMD EPYC).", "Our DFT code, r²SCAN single point with band energies (7 atoms, 400 k-points, bands at 516 k-points): 11 s on 16 vCPUs (Intel Xeon).", "Our DFT code, r²SCAN single point with density of states (7 atoms, 192 k-points, 1,536-point k-mesh for the density of states): 10 s on 16 vCPUs (AMD EPYC).", "Our DFT code, r²SCAN+SOC single point with density of states (7 atoms, 192 k-points, 1,536-point k-mesh for the density of states): 28 s on 16 vCPUs (AMD EPYC).", "Together these used 31 vCPU-minutes."]}}